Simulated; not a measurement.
{"series": "Core levels after adsorption of NH3 on bare Cu", "what_changes": "the face", "about": "These values are gathered from the members' own records, and the series may have further members that aren't given here. A pair of members is compared in the methods that have both. The methods disagree on it if two put it in opposite orders, each by more than any stated margin, and it's otherwise too close to tell if one is within that margin. Signs are counted likewise. A percentage is null where the mean size is within the margin. Agreement between methods doesn't show that they're right.", "quantities": [{"quantity": "N 1s binding energy from the Fermi level, in eV", "methods_and_checks": ["Plane-wave PAW DFT in VASP 6.6.1, as the difference of total energies with and without a core hole, corrected on a surface for the hole's periodic images. Each functional takes the same structure, which r²SCAN+rVV10 in our DFT code relaxed, mostly from a learned potential's proposal. Each element's binding energies are tied to one measured line, so the functionals' agreement on their size shows little, and it's their changes between members that test them. The runs have a frozen core, and on our test molecules r²SCAN's 2p shifts of Al, Si, P and S were on average 6 to 7% larger than all-electron PySCF's, by up to 0.6 eV, and some metals' were off by as large a share or more. A small shift whose initial- and final-state parts nearly cancel can be off by a larger one. A member with unlike atoms of an element gives the sort that its note names. Unless the quantity names an element, that atom can be of another element from one member to the next, as the one that binds comes first. Outside metals each face has its own zero, its vacuum level, so a change of binding energy between faces includes that of their potentials, and spectra wouldn't show it as it stands. Members can differ in their site and coverage, and their own records have the known errors."], "members": [{"member": "bare Cu(111)", "note": "1s of N in NH3, bonded to 3 H, and to Cu of the surface", "r²SCAN": 400.03, "RPBE": 400.0, "PBEsol": 399.94}, {"member": "bare Cu(100)", "note": "1s of N in NH3, bonded to 3 H, and to Cu of the surface", "r²SCAN": 400.22, "RPBE": 400.15, "PBEsol": 400.11}], "agreement": {"margin": 0.1, "all methods": {"on_each_member's_sign": {"agree": 2, "disagree": 0}, "on_each_pair's_order": {"agree": 1, "disagree": 0}}, "RPBE against r²SCAN": {"on_each_member's_sign": {"agree": 2, "disagree": 0}, "on_each_pair's_order": {"agree": 1, "disagree": 0}, "mean_difference": -0.05, "mean_absolute_difference_as_percent_of_the_mean_size": 0.0, "mean_absolute_difference_in_changes_between_members_as_percent_of_their_mean_size": 21.1}, "PBEsol against r²SCAN": {"on_each_member's_sign": {"agree": 2, "disagree": 0}, "on_each_pair's_order": {"agree": 1, "disagree": 0}, "mean_difference": -0.1, "mean_absolute_difference_as_percent_of_the_mean_size": 0.0, "mean_absolute_difference_in_changes_between_members_as_percent_of_their_mean_size": 10.5}}}, {"quantity": "shift from free NH3's N bonded to 3 H, in eV", "methods_and_checks": ["Plane-wave PAW DFT in VASP 6.6.1, as the difference of total energies with and without a core hole, corrected on a surface for the hole's periodic images. Each functional takes the same structure, which r²SCAN+rVV10 in our DFT code relaxed, mostly from a learned potential's proposal. Each element's binding energies are tied to one measured line, so the functionals' agreement on their size shows little, and it's their changes between members that test them. The runs have a frozen core, and on our test molecules r²SCAN's 2p shifts of Al, Si, P and S were on average 6 to 7% larger than all-electron PySCF's, by up to 0.6 eV, and some metals' were off by as large a share or more. A small shift whose initial- and final-state parts nearly cancel can be off by a larger one. A member with unlike atoms of an element gives the sort that its note names. Unless the quantity names an element, that atom can be of another element from one member to the next, as the one that binds comes first. Outside metals each face has its own zero, its vacuum level, so a change of binding energy between faces includes that of their potentials, and spectra wouldn't show it as it stands. Members can differ in their site and coverage, and their own records have the known errors."], "members": [{"member": "bare Cu(111)", "note": "1s of N in NH3, bonded to 3 H, and to Cu of the surface; counted from free NH3's N bonded to 3 H", "r²SCAN": -0.63, "RPBE": -0.92, "PBEsol": -0.65}, {"member": "bare Cu(100)", "note": "1s of N in NH3, bonded to 3 H, and to Cu of the surface; counted from free NH3's N bonded to 3 H", "r²SCAN": -0.72, "RPBE": -0.99, "PBEsol": -0.73}], "agreement": {"margin": 0.1, "all methods": {"on_each_member's_sign": {"agree": 2, "disagree": 0}, "on_each_pair's_order": {"agree": 0, "disagree": 0, "too_close_to_tell": 1}}, "RPBE against r²SCAN": {"on_each_member's_sign": {"agree": 2, "disagree": 0}, "on_each_pair's_order": {"agree": 0, "disagree": 0, "too_close_to_tell": 1}, "mean_difference": -0.28, "mean_absolute_difference_as_percent_of_the_mean_size": 41.5, "mean_absolute_difference_in_changes_between_members_as_percent_of_their_mean_size": null}, "PBEsol against r²SCAN": {"on_each_member's_sign": {"agree": 2, "disagree": 0}, "on_each_pair's_order": {"agree": 0, "disagree": 0, "too_close_to_tell": 1}, "mean_difference": -0.015, "mean_absolute_difference_as_percent_of_the_mean_size": 2.2, "mean_absolute_difference_in_changes_between_members_as_percent_of_their_mean_size": null}}}, {"quantity": "shift from the substrate's own line, of a surface atom that the species has changed, in eV", "methods_and_checks": ["Plane-wave PAW DFT in VASP 6.6.1, as the difference of total energies with and without a core hole, corrected on a surface for the hole's periodic images. Each functional takes the same structure, which r²SCAN+rVV10 in our DFT code relaxed, mostly from a learned potential's proposal. Each element's binding energies are tied to one measured line, so the functionals' agreement on their size shows little, and it's their changes between members that test them. The runs have a frozen core, and on our test molecules r²SCAN's 2p shifts of Al, Si, P and S were on average 6 to 7% larger than all-electron PySCF's, by up to 0.6 eV, and some metals' were off by as large a share or more. A small shift whose initial- and final-state parts nearly cancel can be off by a larger one. A member with unlike atoms of an element gives the sort that its note names. Unless the quantity names an element, that atom can be of another element from one member to the next, as the one that binds comes first. Outside metals each face has its own zero, its vacuum level, so a change of binding energy between faces includes that of their potentials, and spectra wouldn't show it as it stands. Members can differ in their site and coverage, and their own records have the known errors."], "members": [{"member": "bare Cu(111)", "note": "2p3/2 of surface Cu bonded to 9 Cu, and to N of the species", "r²SCAN": -0.28, "RPBE": -0.28, "PBEsol": -0.27}, {"member": "bare Cu(100)", "note": "2p3/2 of surface Cu bonded to 8 Cu, and to N of the species", "r²SCAN": -0.39, "RPBE": -0.39, "PBEsol": -0.38}], "agreement": {"margin": 0.1, "all methods": {"on_each_member's_sign": {"agree": 2, "disagree": 0}, "on_each_pair's_order": {"agree": 1, "disagree": 0}}, "RPBE against r²SCAN": {"on_each_member's_sign": {"agree": 2, "disagree": 0}, "on_each_pair's_order": {"agree": 1, "disagree": 0}, "mean_difference": 0.0, "mean_absolute_difference_as_percent_of_the_mean_size": 0.0, "mean_absolute_difference_in_changes_between_members_as_percent_of_their_mean_size": 0.0}, "PBEsol against r²SCAN": {"on_each_member's_sign": {"agree": 2, "disagree": 0}, "on_each_pair's_order": {"agree": 1, "disagree": 0}, "mean_difference": 0.01, "mean_absolute_difference_as_percent_of_the_mean_size": 3.0, "mean_absolute_difference_in_changes_between_members_as_percent_of_their_mean_size": 0.0}}}]}